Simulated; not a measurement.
{"formula": "Ag2BiV3S6", "space_group": "P-62m", "property": "altermagnetism and spin splitting", "method": {"name": "r²SCAN", "program": "dft", "known_error": "Its classing of a given order agreed with a second analysis for all 137 antiferromagnets in our tests, so it is as sure as the calculated order and structure."}, "notes": ["The values leave out spin–orbit coupling.", "The remaining notes are on the crystal's structure and ground state.", "Without a U, r²SCAN can turn an insulating sulfide or selenide with moments into a metal, as r²SCAN did GaV₄S₈ in our tests, though most such metals had no gap in HSE06 either.", "r²SCAN can give a metal moments that are too large, or that the real one lacks, and can choose the wrong order."], "caution": "The crystal's structure or ground state is in some doubt; see the notes after the results.", "structure": {"cell": {"a": 5.518, "c": 8.306}, "sites": [["Ag", "2c", "1/3", "2/3", 0], ["Bi", "1a", 0, 0, 0], ["V", "3g", 0.3409, 0, 0.5], ["S", "2e", 0, 0, 0.331], ["S", "4h", "1/3", "2/3", 0.322]], "relaxed_in": "r²SCAN", "starting_structure": "a calculated one, made by putting other elements into a structure from the Materials Project or the Crystallography Open Database and relaxing it with the learned potential PET-OMat"}, "values": {"is_altermagnet": false, "largest_spin_moment_within_a_sphere_μB": 0.77}, "ground_state": {"method": "r²SCAN", "program": "dft", "energy_above_hull_meV_per_atom": 72, "magnetic_order": "antiferromagnetic"}, "notes_on_the_results": {"notes": ["In the calculated order, spins are opposed in 1/3 of the V–V pairs at 3.15 Å and in 2/3 at 3.26 Å. The real crystal's pattern can be another.", "It isn't an altermagnet, since a translation takes one spin's atoms to the other's, which makes the two spins' bands the same at every k-point. None of the orders that were searched is one.", "The remaining notes are on the crystal's structure and ground state.", "In its magnetic order, a distortion shifts atoms by up to 0.07 Å, which is averaged out in the structure that is given."]}}